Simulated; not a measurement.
{"formula": "CoSe2", "space_group": "Pa-3", "property": "relaxed structure and ground state", "method": {"name": "revPBE+D3", "program": "dft", "in_general": "The crystal is relaxed with density functional theory in a plane-wave PAW code, using revPBE+D3, with spin. That is revPBE, a GGA functional, with the D3(BJ) correction for dispersion forces. DFT starts from a learned potential's guess (PET-MAD or PET-OMat) where that lies near the starting structure, and from the starting structure too where the guess goes far. A few collinear magnetic orders are tried wherever a moment survives, and the relaxation keeps the starting symmetry unless such an order lowers it. All this is at 0 K, for perfectly ordered crystals, without zero-point energy, spin–orbit coupling or a Hubbard U.", "caveats": ["The ground state's runs didn't search the filling of the open d or f shell, so a state of lower energy, perhaps with a gap, may have been missed."]}, "caution": "Some of these results are doubtful; see the notes after them.", "values": {"volume_Å3_per_atom": 15.76, "density_g_per_cm3": 7.62, "formation_energy_eV_per_atom": -0.393, "band_gap_eV": 0.0, "magnetic_order": "ferromagnetic", "net_spin_moment_μB_per_formula_unit": 0.78, "largest_atomic_spin_moment_μB": 0.7}, "structure": {"cell": {"a": 5.74}, "sites": [["Co", "4a", 0, 0, 0], ["Se", "8c", 0.3728, 0.3728, 0.3728]], "relaxed_in": "revPBE+D3", "starting_structure": "a measured one from the Crystallography Open Database", "before_relaxation": {"space_group": "Pa-3", "cell": {"a": 5.859}, "sites": [["Co", "4a", 0, 0, 0], ["Se", "8c", 0.3795, 0.3795, 0.3795]]}}, "measured": ["Measured at an unlisted temperature: a = 5.859 Å (Acta Chemica Scandinavica, 1969; COD 9012536). The relaxed volume is 6.0% smaller. In the measured cell, the relaxed fractional coordinates put every atom within 0.07 Å of its measured place."], "notes_on_the_results": {"notes": ["Relaxed CoSe₂: space group Pa-3, 12 atoms in the primitive cell, 15.76 Å³ per atom, 7.62 g/cm³", "Neighbours: Co has 6 Se at 2.38 Å [CoSe₆ octahedron, angles 85 to 95°]. Se has 3 Co at 2.38 Å and 1 Se at 2.53 Å.", "Formation energy: −0.393 eV per atom, from ferromagnetic hcp Co (space group P6_3/mmc) and trigonal Se (space group P3_121).", "Magnetism: ferromagnetic, with a net moment of 0.78 μB per formula unit (μ₀M = 0.191 T). The moments within atomic spheres, whose radii are about 0.4 of each atom's shortest bond and so grow with it, are Co 0.70 μB. DFT often gives a metal weak moments that the real one lacks, so these may not be real.", "This is the lowest state found from 13 collinear starts. On the structure relaxed from parallel spins, rougher runs with fewer k-points give the states these energies in meV per Co: parallel, 0; parallel (0.1 μB on Co), +3.5; no moments, +4.0. With each relaxed and with the full k-points, the best other state lies 4.5 meV per Co higher.", "Band gap (revPBE+D3): none, so it is a metal. The density of states at the Fermi level, averaged over about 0.1 eV, is 0.63 per eV per atom. Its spin polarisation is 10%, in favour of the majority spin."]}, "run_times": {"this_calculation": ["revPBE+D3 single point, 9 runs (12 atoms): from 6 s (250 k-points, light settings) to 33 s (432 k-points, spin-polarised) on 4 vCPUs, summing to 2.1 min.", "revPBE+D3 single point, 8 runs (spin-polarised, light settings): from 12 s (12 atoms, 250 k-points) to 85 s (24 atoms, 128 k-points) on 16 vCPUs, summing to 4.5 min.", "revPBE+D3 relaxation, 2 runs (12 atoms, 250 k-points, spin-polarised): 6 s (2 steps) and 8 s (5 steps) on 16 vCPUs (AMD EPYC).", "revPBE+D3 relaxation (12 atoms, 250 k-points, 5 steps): 11 s on 4 vCPUs (AMD EPYC).", "revPBE+D3 single point (12 atoms, 250 k-points, spin-polarised, light settings): 41 s on 4 vCPUs (AMD EPYC).", "revPBE+D3 single point, 2 runs (12 atoms, 250 k-points, spin-polarised, light settings): 32 s to 5.1 min each on 16 vCPUs.", "revPBE+D3 single point with band energies (12 atoms, 432 k-points, bands at 69 k-points, spin-polarised): 32 s on 16 vCPUs (Intel Xeon).", "s-dftd3, D3 dispersion energies at several volumes (12 atoms): 1 s on 4 vCPUs (Intel Xeon).", "Together these used 3.1 vCPU-hours."]}}